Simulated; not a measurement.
{"formula": "C22H32MnN12O10", "space_group": "P-1", "property": "effective masses", "method": {"name": "r²SCAN+rVV10 without spin–orbit coupling or phonons, as the bare bands' conductivity masses, averaged over each edge's carriers at 300 K", "program": "The DFT code and BoltzTraP2 26.3.1"}, "notes": ["A carrier's mass is the harmonic mean over directions.", "The distance to the next band is the least at one k-point, among the states within 0.1 eV of the edge.", "A density-of-states mass is that of one band with both spins which would hold as many carriers.", "The moments are held in their order, which a real crystal may have lost at 300 K. Another order, even of nearly the same energy, can halve or double a heavy mass.", "Values are capped at 50 mₑ. A heavier mass is only rough, and the interpolation's noise can make it far too light.", "Coordinates of k are in the reciprocal axes of the conventional cell.", "The remaining notes are on the crystal's structure and ground state.", "Without a U, the gap in r²SCAN+rVV10 of a compound with moments on an open d shell can be several times too narrow.", "r²SCAN+rVV10 can choose the wrong magnetic order, or give one to a crystal that really has none."], "caution": "Some of these results are doubtful; see the notes after them.", "values": {"electron_mass_mₑ": "over 50", "electron_masses_by_direction_mₑ": {"at 5° from a": "over 50", "at 17° from b": "over 50", "at 2° from the normal to the ab plane": "over 50"}, "electron_density_of_states_mass_mₑ": 18, "effective_density_of_conduction_states_at_300_K_per_cm3": 1.9e+21, "conduction_bottom_at": "zone-boundary point k = (0.5, 0, −0.5)", "distance_to_the_next_conduction_band_of_its_spin_eV": 0.56, "distance_to_the_conduction_bottom_of_the_other_spin_eV": 0.0, "hole_mass_mₑ": "over 50", "hole_masses_by_direction_mₑ": {"along a": 18, "at 6° from [01−1]": "over 50", "at 24° from [111]": "over 50"}, "hole_density_of_states_mass_mₑ": 9.6, "effective_density_of_valence_states_at_300_K_per_cm3": 7.4e+20, "valence_top_at": "zone-boundary point k = (0.5, −0.5, 0)", "distance_to_the_next_valence_band_of_its_spin_eV": 0.17, "distance_to_the_valence_top_of_the_other_spin_eV": 1.64}, "structure": {"cell": {"a": 8.412, "b": 8.766, "c": 10.87, "alpha": 110.21, "beta": 107.62, "gamma": 102.61}, "sites": [["Mn", "1a", 0, 0, 0], ["C", "2i", 0.0697, 0.2838, 0.452], ["C", "2i", 0.1157, 0.4934, 0.8877], ["C", "2i", 0.1841, 0.1698, 0.6231], ["C", "2i", 0.2567, 0.4595, 0.9646], ["C", "2i", 0.2873, 0.637, 0.8065], ["C", "2i", 0.3327, 0.1319, 0.6923], ["C", "2i", 0.3627, 0.2635, 0.4978], ["C", "2i", 0.3325, 0.7362, 0.4488], ["C", "2i", 0.4225, 0.5163, 0.96], ["C", "2i", 0.4346, 0.6049, 0.8757], ["C", "2i", 0.486, 0.1642, 0.6675], ["O", "2i", 0.0441, 0.1501, 0.6402], ["O", "2i", 0.0739, 0.9227, 0.1728], ["O", "2i", 0.1266, 0.277, 0.1617], ["O", "2i", 0.2486, 0.0114, 0.9874], ["O", "2i", 0.3708, 0.3168, 0.4085], ["N", "2i", 0.1287, 0.5826, 0.8113], ["N", "2i", 0.2118, 0.2371, 0.5282], ["N", "2i", 0.3598, 0.0641, 0.7881], ["N", "2i", 0.3973, 0.8827, 0.2535], ["N", "2i", 0.4796, 0.9433, 0.1815], ["N", "2i", 0.5031, 0.2291, 0.5728], ["H", "2i", -0.0154, 0.4462, 0.887], ["H", "2i", 0.0206, 0.7116, 0.4948], ["H", "2i", 0.0026, 0.8131, 0.6603], ["H", "2i", 0.0107, 0.896, 0.2294], ["H", "2i", 0.0359, 0.3228, 0.1844], ["H", "2i", 0.1278, 0.4106, 0.457], ["H", "2i", 0.188, 0.9039, 0.2071], ["H", "2i", 0.211, 0.2888, 0.2524], ["H", "2i", 0.2331, 0.3881, 0.0251], ["H", "2i", 0.2675, 0.8242, 0.4266], ["H", "2i", 0.2836, 0.0281, 0.9126], ["H", "2i", 0.2973, 0.712, 0.746], ["H", "2i", 0.2423, 0.6019, 0.3758], ["H", "2i", 0.3437, 0.9905, 0.052], ["H", "2i", 0.3664, 0.7577, 0.5597], ["H", "2i", 0.4422, 0.3463, 0.134]], "relaxed_in": "r²SCAN+rVV10", "starting_structure": "a measured one from the Crystallography Open Database"}, "ground_state": {"method": "r²SCAN+rVV10", "program": "dft", "energy_above_hull_meV_per_atom": 181, "magnetic_order": "ferromagnetic", "kind_of_order_is_decided_in_this_method": false}, "notes_on_the_results": {"notes": ["The conduction band comes within 0.02 eV of its bottom at the zone-boundary point k = (0.5, 0, 0) too.", "Electrons, whose edge lies at the zone-boundary point k = (0.5, 0, −0.5): 65 mₑ at 5° from a, 140 at 17° from b and 1200 at 2° from the normal to the ab plane, with a harmonic mean of 130. Their band comes within 0.02 eV of that edge at the zone-boundary point k = (0.5, 0, 0), where the gap counts as direct. Their density-of-states mass, that of one band with both spins which would hold as many carriers as all their valleys do, is 17.6 mₑ. At the edge's own wavevector, the next band of its spin lies 0.65 eV higher. Among the states within 0.1 eV of the edge, that vertical distance falls to about 0.56 eV. The other spin's edge lies at about the same level.", "The valence band comes within 0.02 eV of its top at the zone-boundary point k = (0.5, 0, 0) too.", "Holes, whose edge lies at the zone-boundary point k = (0.5, −0.5, 0): 18.4 mₑ along a, 1200 at 6° from [01−1] and 2700 at 24° from [111], with a harmonic mean of 54. Their band comes within 0.02 eV of that edge at the zone-boundary point k = (0.5, 0, 0), where the gap counts as direct. Their density-of-states mass, that of one band with both spins which would hold as many carriers as all their valleys do, is 9.57 mₑ. At the edge's own wavevector, the next band of its spin lies 0.22 eV lower. Among the states within 0.1 eV of the edge, that vertical distance falls to about 0.17 eV. The other spin's edge lies about 1.64 eV lower.", "The gap of these bands, 1.38 eV, is well under HSE06's, 3.20, so their edges may be other states than the real ones, or have other shapes.", "The remaining notes are on the crystal's structure and ground state.", "Its volume ends 8% smaller than in the measured structure from which it began. The calculation leaves out thermal and zero-point expansion.", "The magnetic order is undecided, since the lowest states are too close to rank with confidence. The spins lie 8.4 Å or more apart and hardly couple, so they would be paramagnetic at all but the lowest temperatures."], "on_the_method": {"known_error": "We have no test on magnets or on crystals of molecules or on bands as narrow as its electrons' and holes', whose masses depend strongly on the functional, and whose real carriers often hop as small polarons."}}, "run_times": {"this_property": ["r²SCAN+rVV10 single point with band energies, 5 runs (77 atoms, 80 k-points, spin-polarised): from 96 s (bands at 40 k-points) to 5.5 min (bands at 320 k-points) on 16 vCPUs (Intel Xeon), summing to 17 min.", "BoltzTraP2, band interpolation and Boltzmann transport (77 atoms, 4 bands, 51 irreducible k-points): 2 s on 4 vCPUs (AMD EPYC).", "Together these used 4.4 vCPU-hours."]}}